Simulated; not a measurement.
{"step": "Ti(cyclo[CCHCHCHCHCH])(C6H6)* → Ti(C6H6)* + cyclo[CCHCHCHCHCH]*", "abbreviations": {"C6H6": "benzene, C6H6"}, "face": "Ti₅Si₃(0001)", "about": "Part of a network of reactions for the thermal atomic layer deposition of Ti5Si3 on itself. The slab was cut from the crystal at rev-vdW-DF2's lattice (a = 7.444, c = 5.105 Å), and is 7.7 Å thick, with its lowest 53% of atoms held and Si and Ti outermost. In rev-vdW-DF2 it had the lowest surface energy of 13 endings of 3 low-index faces that aren't polar, each in its smallest cell, at chemical potentials midway between those of the film's equilibria with its two neighbouring solids. It's a magnet in rev-vdW-DF2, with up to 0.3 μB on an atom, and the learned potentials that proposed its structures take no spin. In rev-vdW-DF2's tests of this slab with Cl, CO and an adatom, a finer k-mesh than the energies' moved an energy of adsorption by up to 0.005 eV (0.2%), and more held layers by 0.08 eV (3.8%), where the percentages are of those energies' mean size. The moments lie in the slab's held underside, and the calculated crystal has none. They vary by a few μB a cell with the method and the k-mesh, at little cost in energy. r²SCAN+rVV10 would make the clean slab a stronger magnet, and 10 meV an atom lower than without spin, but that state isn't used.", "method": "Plane-wave PAW DFT in our DFT code. rev-vdW-DF2 made the structures and vibrations, from starts that learned potentials proposed, and r²SCAN+rVV10, optB88-vdW and RPBE are single points on those structures. optB88-vdW is close kin to rev-vdW-DF2, so their agreement shows little, and RPBE has no dispersion, so it binds large fragments too weakly. A star marks what is adsorbed. Each fragment is alone in its cell on a clean face, where a film that grows is crowded and rough. Energies are electronic, with no zero-point energy unless they say so. The slab is Ti54Si36, with its lowest 48 atoms held, in a cell of 1.44 nm² by 25 Å, with a dipole correction. Its k-mesh is 2×2 shifted for structures and 2×2 shifted for energies, which are extrapolated from a Gaussian smearing of 0.2 eV. Each energy had a search for lower electronic states. rev-vdW-DF2's also tested for a magnet, and the other methods have spin only where it found one. Wavenumbers are with the slab held still, so by the reduced mass the stretch of a bond to one of its atoms is too low, by up to about half where that atom is much the lighter. Reactants and products are each at their lowest found, and apart, from runs that aren't among those timed here. Atoms count as bonded within 1.22 times the sum of their covalent radii plus 0.1 Å, and hollows of different stacking aren't told apart.", "search": "The learned potential PET-MAD began 64 scans, and refined the lowest, which it also tried at 24 other places. Another learned potential climbed from 32 copies of the lowest tops. DFT tried 1 of the lowest paths, and a lower one may exist. Moves between sites and conformers are taken to be faster than the step. One calculator jumped between all these structures, which is the likely cause of any warning on its trajectory's energy.", "known_errors": ["Against 15 barriers of small molecules on Ru, Rh, Ir and NiAl, derived from measurements (three are those of functionals that match molecular beams, one of them RPBE), the mean absolute error was 0.41 eV (46% of the mean size) in rev-vdW-DF2, 0.50 (55%) in r²SCAN+rVV10, 0.35 (39%) in optB88-vdW and 0.16 (18%) in RPBE. On average rev-vdW-DF2 put the 7 from the gas 0.56 eV (77%) too low, the 5 splittings on the surface 0.29 eV (31%) too low and the 3 recombinations 0.28 eV (22%) too high. In rev-vdW-DF2, 29 differences between them of over 0.2 eV (0.87 on average) were 58% off, and 86% had the right sign. So rev-vdW-DF2 missed our pass mark (0.2 eV and 25%, with differences under 50% off and 85% right in sign). RPBE met it. Trends between faces are barely tested. No measured case had a halogen, a precursor or a large ligand, or was on Mo or a silicide.", "In all 26 whole reactions that were checked against tabulated enthalpies (of metal halides, carbonyls and RuO₄), all four methods put the way from the gaseous precursor to the film too far uphill, by a mean 1.6 to 1.9 eV a molecule (47% to 57% of the mean size). Their spread doesn't show this error, and how it's shared among the steps is unknown.", "A random 162 steps were searched again on PET-MAD alone, about three times as hard and from another seed. In rev-vdW-DF2 its top was over 0.1 eV lower (about 14% of a typical barrier) in 24, and that much higher in 11. Only 10 of the lower ones were converged saddles that lead to the products, and those were at most 0.5 eV lower.", "As a test of the program alone, VASP made r²SCAN+rVV10 single points on the same structures for 1099 steps of smaller fragments without spin. Its barriers differed from our DFT code's by a mean 0.004 eV (0.6% of their mean size), and by at most 0.03."], "outcome": "The top is a saddle that was converged on DFT's forces, with a negative curvature along its mode. DFT relaxations from its two sides gave the structures before and after it. Those could stop at 0.05 eV/Å, so either may be a shelf and no true minimum.", "top_above_the_reactants_eV": {"rev-vdW-DF2": 1.46, "r²SCAN+rVV10": 1.55, "optB88-vdW": 1.33, "RPBE": 1.0, "range": "0.55 eV, 41% of their mean size (0.22 eV without RPBE)"}, "reaction_energy_eV": {"rev-vdW-DF2": 0.23, "r²SCAN+rVV10": 0.27, "optB88-vdW": 0.25, "RPBE": 0.06, "range": "0.21 eV, 104% of their mean size (0.04 eV without RPBE)", "signs": "agree"}, "rates": {"about": "By transition-state theory, at kT/h over the highest in free energy of the top and the two sides, with no tunnelling, diffusion or count of equivalent paths. Where two fragments meet, a constant is per site, and is to be multiplied by both coverages. The adsorbate's atoms vibrate harmonically on a rigid slab, with imaginary modes and those under 50 cm⁻¹ raised to that, which understates the entropy of what is loosely bound.", "°C": [200, 300, 400], "forward": {"rev-vdW-DF2_zero_point_change_to_the_top_eV": 0.11, "rev-vdW-DF2_prefactor_over_the_top_at_300_°C_per_s": "1.2e+13", "log10_rate_constant_per_s": {"rev-vdW-DF2": [-3.6, -0.7, 1.4], "r²SCAN+rVV10": [-4.5, -1.5, 0.7], "optB88-vdW": [-2.3, 0.4, 2.3], "RPBE": [1.3, 3.3, 4.8], "range": [5.8, 4.8, 4.1], "range_without_RPBE": [2.2, 1.9, 1.6]}}, "backward": {"rev-vdW-DF2_zero_point_change_to_the_top_eV": 0.07, "rev-vdW-DF2_prefactor_over_the_top_at_300_°C_per_s": "1.1e+13", "log10_rate_constant_per_s": {"rev-vdW-DF2": [-0.7, 1.7, 3.4], "r²SCAN+rVV10": [-1.3, 1.2, 3.0], "optB88-vdW": [0.8, 2.9, 4.4], "RPBE": [2.3, 4.1, 5.5], "range": [3.6, 2.9, 2.5], "range_without_RPBE": [2.1, 1.7, 1.4]}}}, "in_rev-vdW-DF2": {"apart": {"Ti(cyclo[CCHCHCHCHCH])(C6H6)*": "Ti to 3 Si and 3 Ti; C to 1 Ti (×6); C to 2 Ti; C to 1 Si and 1 Ti; C to 3 Ti; H to 1 Ti", "Ti(C6H6)*": "Ti to 3 Si and 3 Ti; C to 1 Ti (×2); C to 2 Ti", "cyclo[CCHCHCHCHCH]*": "C to 3 Ti; C to 2 Ti (×2); C to 1 Ti (×3)"}, "along_the_path": {"before": {"eV_against_the_top_on_the_structures_mesh": -0.02, "parting_Ti1–C14_Å": 2.31, "bonded": "Ti to 1 Si and 3 Ti; C to 1 Ti (×4); H to 1 Ti; C to 3 Ti; C to 2 Ti (×2)"}, "top": {"eV_against_the_top_on_the_structures_mesh": 0.0, "parting_Ti1–C14_Å": 2.53, "bonded": "Ti to 1 Si and 3 Ti; C to 1 Ti (×4); H to 1 Ti; C to 3 Ti; C to 2 Ti (×2)"}, "after": {"eV_against_the_top_on_the_structures_mesh": -1.12, "parting_Ti1–C14_Å": 4.12, "bonded": "Ti to 3 Si and 4 Ti; C to 1 Ti (×4); C to 3 Ti; C to 2 Ti (×2)"}}, "at_the_top": {"bonds_to_the_slab_Å": {"Ti1–Si(s)": [2.43], "Ti1–Ti(s)": [2.82, 3.19, 3.23], "C4–Ti(s)": [2.46], "H5–Ti(s)": [2.12], "C14–Ti(s)": [2.24, 2.38, 2.44], "C15–Ti(s)": [2.33, 2.5], "C17–Ti(s)": [2.35], "C19–Ti(s)": [2.38], "C21–Ti(s)": [2.38], "C23–Ti(s)": [2.32, 2.35]}, "own_bonds_Å": {"Ti1–C2": 2.35, "Ti1–C4": 2.23, "C2–C4": 1.46, "Ti1–C6": 2.37, "C4–C6": 1.45, "Ti1–C8": 2.36, "C6–C8": 1.39, "Ti1–C10": 2.28, "C8–C10": 1.43, "Ti1–C12": 2.36, "C2–C12": 1.39, "C10–C12": 1.43, "Ti1–C14": 2.53, "C14–C15": 1.47, "C15–C17": 1.43, "C17–C19": 1.41, "C19–C21": 1.41, "C14–C23": 1.45, "C21–C23": 1.43}, "bader_charge_e": "not given, as its basins were doubtful", "work_function_eV": {"clean": 4.54, "with_it": 3.78}, "d_band_centre_of_the_bonded_atoms_when_clean_eV": 1.0, "moment_of_the_cell_μB": {"clean": 1.9, "with_it": 0.97}, "largest_move_of_a_slab_atom_Å": 0.59, "wavenumbers_cm-1": "21i 74 79 100 116 139 157 164 178 246 280 305 313 327 347 375 393 409 414 565 573 578 587 597 609 724 745 767 788 799 804 826 884 891 892 902 924 943 962 965 967 985 1005 1053 1078 1115 1122 1131 1142 1202 1272 1288 1319 1346 1349 1384 1399 1435 1438 1459 1501 2669 2805 2965 3080 3082 3090 3092 3095 3096 3109 3121", "structure_Å": "Ti1 0.00 0.00 1.66; C2 1.76 0.91 2.93; H3 2.81 0.98 2.65; C4 0.83 1.92 2.43; H5 1.27 2.93 2.17; C6 -0.51 1.90 2.99; H7 -1.18 2.73 2.78; C8 -0.98 0.77 3.67; H9 -2.03 0.72 3.96; C10 -0.12 -0.34 3.92; H11 -0.48 -1.22 4.44; C12 1.28 -0.18 3.64; H13 1.97 -0.98 3.92; C14 0.80 -2.39 1.52; C15 -0.33 -3.29 1.79; H16 -1.34 -2.85 1.83; C17 -0.17 -4.60 2.33; H18 -1.06 -5.22 2.51; C19 1.11 -5.10 2.64; H20 1.23 -6.10 3.05; C21 2.23 -4.28 2.43; H22 3.23 -4.64 2.68; C23 2.08 -2.97 1.88; H24 3.00 -2.34 1.90; Ti(s) -1.15 0.89 -1.18; Ti(s) 1.03 2.62 0.09; Ti(s) -0.40 -1.96 -0.32; Si(s) 1.14 0.15 -0.48; Ti(s) 1.08 -4.45 0.35; Ti(s) 2.51 -1.94 -0.16"}}, "doubts": ["Some of these results are doubtful; see the notes after them."], "notes_on_the_results": {"doubts": ["Ti(cyclo[CCHCHCHCHCH])(C6H6)* has no spin in r²SCAN+rVV10, which would make the slab a stronger magnet. Its energy includes rev-vdW-DF2's change with spin less the clean slab's, of -0.03 eV.", "Ti(cyclo[CCHCHCHCHCH])(C6H6)* had the program's warning on its electronic state: changed order, uncompensated moments, unconfirmed state.", "Ti(C6H6)* has no spin in r²SCAN+rVV10, which would make the slab a stronger magnet. Its energy includes rev-vdW-DF2's change with spin less the clean slab's, of -0.04 eV.", "Ti(C6H6)* had the program's warning on its electronic state: unconfirmed state.", "cyclo[CCHCHCHCHCH]* has no spin in r²SCAN+rVV10, which would make the slab a stronger magnet. Its energy includes rev-vdW-DF2's change with spin less the clean slab's, of -0.02 eV.", "cyclo[CCHCHCHCHCH]* had the program's warning on its electronic state: unconfirmed state.", "The top has no spin in r²SCAN+rVV10, which would make the slab a stronger magnet. Its energy includes rev-vdW-DF2's change with spin less the clean slab's, of -0.01 eV.", "The top had the program's warning on its electronic state: unconfirmed state."]}, "run_times": ["a search for a fragment's poses with the learned potential PET-MAD (114 atoms): 966 s on 16 vCPUs (Intel Xeon).", "a search for a step's saddles with the learned potential PET-MAD (114 atoms): 3,645 s on 16 vCPUs (AMD EPYC).", "rev-vdW-DF2 search for a saddle and its ends in our DFT code, with the learned potential PET-MAD choosing the steps, 2 runs (114 atoms): 966 to 1,977 s each on 16 vCPUs (AMD EPYC, Intel Xeon).", "rev-vdW-DF2 relaxation of a slab in our DFT code (90 atoms): 550 s on 16 vCPUs (Intel Xeon).", "rev-vdW-DF2 single point on a slab in our DFT code, with a search for lower electronic states, 5 runs (90 to 114 atoms): 33 to 2,634 s each on 16 vCPUs (AMD EPYC, Intel Xeon).", "r²SCAN+rVV10 single point on a slab in our DFT code, with a search for lower electronic states, 2 runs (90 to 114 atoms): 279 to 283 s each on 16 vCPUs (Intel Xeon).", "optB88-vdW single point on a slab in our DFT code, with a search for lower electronic states, 2 runs (90 to 114 atoms): 856 to 1,746 s each on 16 vCPUs (AMD EPYC, Intel Xeon).", "RPBE single point on a slab in our DFT code, with a search for lower electronic states, 2 runs (90 to 114 atoms): 1,398 to 1,707 s each on 16 vCPUs (AMD EPYC, Intel Xeon).", "searches for saddles and their ends with a learned potential, and not DFT (114 atoms): 36 s on one shared H100.", "rev-vdW-DF2 force constants of an adsorbate by finite differences in our DFT code, 4 runs (114 atoms): 1,847 to 5,127 s each on 16 vCPUs (AMD EPYC, Intel Xeon)."]}